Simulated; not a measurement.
{"formula": "AgCuCdSiSe4", "space_group": "I-4", "property": "Seebeck coefficient against doping and temperature", "of": {"carriers": "holes"}, "method": {"name": "Boltzmann equation at a constant relaxation time, on HSE06's bands with spin–orbit coupling, as our own script fitted them to its levels and r²SCAN's", "program": "The DFT code and BoltzTraP2 26.3.1", "known_error": "In our tests on 16 doped crystals with gaps under 1 eV in r²SCAN, it missed 66 measured coefficients by 20 μV/K in the median, and nine in ten by under 70."}, "notes": ["BoltzTraP2 interpolated the bands from 223 k-points that symmetry leaves distinct, and misses further points near the edges by about 1 meV.", "Each mass is that of one parabolic band with as many holes and the same conductivity or Seebeck coefficient.", "The values without an axis are for grains of all orientations side by side.", "While one sign of carrier conducts, the coefficient depends on how the relaxation time changes with energy, and not on its length. The second set of values has scattering in proportion to the density of states, which in doped crystals missed measurements by more, nearly always falling short, and sometimes had the wrong sign.", "Doping only moves the Fermi level in the static crystal's bands, which is crude at 10²¹ per cm³. Phonon drag and polarons are left out, and whether the crystal can be so doped or so heated isn't calculated.", "The remaining notes are on the crystal's structure and ground state.", "r²SCAN puts Cu's and Ag's filled d levels too high, so such a compound's gap is typically 0.6 to 1.1 eV too narrow, and can close."], "caution": "Some of these results are doubtful; see the notes after them.", "structure": {"cell": {"a": 5.832, "c": 11.269}, "sites": [["Ag", "2a", 0, 0, 0], ["Cu", "2b", 0, 0, 0.5], ["Cd", "2c", 0, 0.5, 0.25], ["Si", "2d", 0, 0.5, 0.75], ["Se", "8g", 0.2054, 0.2622, 0.6265]], "relaxed_in": "r²SCAN", "starting_structure": "a calculated one from the Open Quantum Materials Database"}, "values": {"net_doping_per_cm3": [1e+18, 1e+19, 1e+20, 1e+21], "seebeck_coefficient_microvolt_per_K": {"300 K": [492, 306, 159, 80], "600 K": [657, 461, 278, 138], "900 K": [740, 543, 349, 177]}, "seebeck_coefficient_with_scattering_by_density_of_states_microvolt_per_K": {"300 K": [360, 180, 75, 12], "600 K": [512, 318, 148, 39], "900 K": [577, 406, 219, 77]}, "seebeck_coefficient_by_axis_microvolt_per_K": {"a": {"300 K": [488, 303, 161, 84], "600 K": [661, 465, 283, 142], "900 K": [744, 547, 353, 180]}, "c": {"300 K": [502, 312, 155, 70], "600 K": [647, 451, 266, 127], "900 K": [730, 532, 339, 172]}}, "conductivity_over_relaxation_time_1e18_per_ohm_m_s": {"300 K": [0.036, 0.34, 3.2, 29], "600 K": [0.031, 0.31, 3.0, 26], "900 K": [0.026, 0.26, 2.6, 23]}, "conductivity_over_relaxation_time_by_axis_1e18_per_ohm_m_s": {"a": {"300 K": [0.037, 0.35, 3.3, 31], "600 K": [0.032, 0.32, 3.1, 28], "900 K": [0.028, 0.28, 2.8, 25]}, "c": {"300 K": [0.033, 0.33, 3.2, 25], "600 K": [0.028, 0.28, 2.7, 22], "900 K": [0.023, 0.23, 2.3, 19]}}, "undoped_seebeck_coefficient_microvolt_per_K": {"900 K": -529}, "undoped_seebeck_coefficient_with_scattering_by_density_of_states_microvolt_per_K": {"900 K": -730}, "undoped_seebeck_coefficient_by_axis_microvolt_per_K": {"a": {"900 K": -523}, "c": {"900 K": -543}}, "undoped_conductivity_over_relaxation_time_1e18_per_ohm_m_s": {"900 K": 0.0016}, "undoped_conductivity_over_relaxation_time_by_axis_1e18_per_ohm_m_s": {"a": {"900 K": 0.0017}, "c": {"900 K": 0.0015}}, "undoped_carriers_of_each_sign_per_cm3": {"900 K": 8400000000000000.0}, "fermi_level_below_the_valence_band_top_eV": {"300 K": [-0.07, -0.01, 0.08, 0.23], "600 K": [-0.22, -0.1, 0.03, 0.2], "900 K": [-0.42, -0.24, -0.06, 0.16]}, "conductivity_mass_in_electron_masses": {"300 K": [0.79, 0.82, 0.87, 0.97], "600 K": [0.92, 0.92, 0.94, 1.1], "900 K": [1.1, 1.1, 1.1, 1.2]}, "seebeck_mass_in_electron_masses": {"300 K": [0.99, 1.1, 1.4, 2.8], "600 K": [1.8, 1.8, 2.0, 2.7], "900 K": [2.3, 2.3, 2.3, 2.6]}, "highest_power_factor_over_relaxation_time_1e10_W_per_m_K2_s": {"300 K": 19, "600 K": 50, "900 K": 73}, "doping_at_that_power_factor_per_cm3": {"300 K": 1e+21, "600 K": 1e+21, "900 K": 1e+21}, "seebeck_coefficient_at_that_power_factor_microvolt_per_K": {"300 K": 80, "600 K": 138, "900 K": 177}, "with_a_coefficient_of_at_least_100_microvolt_per_K": {"highest_power_factor_over_relaxation_time_1e10_W_per_m_K2_s": {"300 K": 14}, "doping_at_that_power_factor_per_cm3": {"300 K": 4e+20}, "seebeck_coefficient_at_that_power_factor_microvolt_per_K": {"300 K": 100}}, "gap_of_these_bands_eV": 1.32}, "ground_state": {"method": "r²SCAN", "program": "dft", "energy_above_hull_meV_per_atom": 12, "magnetic_order": "none"}, "notes_on_the_results": {"notes": ["The bands are r²SCAN's, corrected by a fit to HSE06's own levels at 37 k-points. Near the edges the fit misses a point that is left out of it by about 6 meV, on average.", "The bands have a gap of 1.32 eV, against a gap of 0.62 eV in r²SCAN with spin–orbit coupling.", "Within 0.3 eV of their top, the valence bands have maxima at Γ (one valley), at Γ (one valley, 0.07 eV lower), at the zone-boundary point k = (0.5, 0.5, 0) (one valley, with one spin, 0.19 eV lower), at the zone-boundary point k = (0.5, 0.5, 0) (2 valleys, with one spin, 0.19 eV lower) and further off at other points. Here k is in the reciprocal axes of the conventional cell. Valleys with a barrier of under 15 meV between them count as one. Where the coupling parts the spins, a valley that is named for a point may lie beside it.", "At 900 K and light doping, the undoped crystal's own electrons and holes shrink the second set's values, which then hang on the gap.", "The undoped values hang on the gap, and the coefficient above all on the assumption that electrons and holes have the same relaxation time. At 900 K they hold only for a perfect crystal, since a real one's defects can outnumber so few carriers. At 300 and 600 K the gap is too wide for the sums to give them.", "The highest power factor is sought among the dopings of 10¹⁷ to 10²¹ per cm³ that give the coefficient the carriers' own sign, and leave the Fermi level within 0.5 eV of the gap. At 300, 600 and 900 K it is still rising at one of those limits. At 300 K its coefficient is under 100 μV/K in size, so the carriers' own conduction of heat would leave a poor thermoelectric."]}, "run_times": {"this_property": ["r²SCAN+SOC single point with band energies, 8 runs (8 atoms, 5×5×5 k-mesh): from 14 s (bands at 3 k-points) to 33 s (bands at 68 k-points) on 16 vCPUs (AMD EPYC), summing to 3.0 min.", "Gaussian-process model of a hybrid's correction to the bands, 3 runs: 1 to 2 s each on 4 vCPUs (AMD EPYC), summing to 4 s.", "HSE06+SOC single point with band energies, 2 runs (8 atoms, 16 k-points, light settings): 3.2 min (bands at 18 k-points) and 3.5 min (bands at 14 k-points) on 16 vCPUs (AMD EPYC).", "BoltzTraP2, band interpolation and Boltzmann transport (8 atoms, 10 bands, 223 irreducible k-points): 12 s on 4 vCPUs (AMD EPYC).", "BoltzTraP2, band interpolation and search for valleys (8 atoms, 10 bands, 223 irreducible k-points): 11 s on 4 vCPUs (AMD EPYC).", "Together these used 2.6 vCPU-hours."]}}